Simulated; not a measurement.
{"formula": "PrZn3P3", "space_group": "P6_3/mmc", "property": "vacancy", "of": {"defect": "Zn vacancy", "site": ["Zn", "4f", "1/3", "2/3", 0.6308], "charge": 0}, "method": {"name": "r²SCAN supercell, relaxed in a fixed cell", "program": "our DFT code", "known_error": "In 25 pure metals the vacancy's energy was 0.3 eV from the measured one on average and up to 1.1 eV off, and five vacancies other than O's in compounds with a gap were 0.2 to 1.1 eV too low; no alloy or metallic compound was checked, and of magnetic compounds only two oxides, whose O vacancies were 0.3 and 0.9 eV too high."}, "notes": ["It is in a supercell of 98 atoms that repeats every 10.7 Å.", "The 4f electrons of Pr are held in the core, so a vacancy's electrons or holes can't change their number here. If they do in the real crystal, the vacancy takes less energy.", "In the compound the chemical potential of Zn is at most its element's, and wherever it is lower, the vacancy costs less by as much.", "This functional tends to spread holes that may really be localised, with a distortion and a deep level, and no starting structure was made to localise a single one.", "Only the neutral defect was calculated, though in a crystal with a gap a charged one may cost less.", "An element's sites are numbered in the order in which the structure lists them.", "The remaining notes are on the crystal's structure and ground state.", "Pr is calculated as trivalent, with its 4f electrons held in the core, so their moment and levels are left out. Its PAW file is pslibrary's, regenerated with an added f projector that was set by agreement with VASP."], "caution": "Some of these results are doubtful; see the notes after them.", "structure": {"cell": {"a": 4.032, "c": 20.11}, "sites": [["Pr", "2a", 0, 0, 0], ["Zn", "2c", "1/3", "2/3", 0.25], ["Zn", "4f", "1/3", "2/3", 0.6308], ["P", "2d", "1/3", "2/3", 0.75], ["P", "4f", "1/3", "2/3", 0.0895]], "relaxed_in": "r²SCAN", "starting_structure": "a measured one from the Crystallography Open Database"}, "values": {"formation_energy_with_its_atom_put_in_its_element_eV": 1.44, "the_same_with_no_atom_moved_eV": 1.94, "element_as": "hcp Zn (space group P6_3/mmc)", "change_of_net_moment_without_4f_moments_muB": 0.0}, "ground_state": {"method": "r²SCAN", "program": "our DFT code", "energy_above_hull_meV_per_atom": 0, "magnetic_order_without_4f_moments": "none"}, "notes_on_the_results": {"notes": ["Of the sites that DFT relaxed, the cheapest is Zn2.", "Relaxing moves the nearest atoms: 4 P by 0.04 Å outwards on average. The distances that shorten by 0.4 Å or more, to under 3.6 Å, are 3 P–Zn from 3.23 to 2.70 Å.", "The crystal's gap in r²SCAN is 0.14 eV, and the vacancy leaves 2.0 holes in the valence band or near it. Electrons or holes crowd the band of so small a cell, and an estimate of that, 0.49 eV, has been taken off the energy. Even so, the vacancy's energy can lie 0.5 eV from a lone one's.", "The vacancy is set against the supercell relaxed without it, which lies 0.03 eV under the undistorted crystal. A learned potential (PET-OMat) gave DFT its first guesses, and found no other low minimum by pushing the atoms around this vacancy. From the undistorted crystal, DFT reached the same energy. Two further starting structures for DFT, on one of the sites, had a new bond between two of the vacancy's anions. Those gave no clearly lower form. Also relaxed: Zn1 from its first guess, 1.10 eV higher (its largest move is P's 0.37 Å); Zn1 from the undistorted crystal, 1.20 eV higher (its largest move is Zn's 0.07 Å).", "The remaining notes are on the crystal's structure and ground state.", "In r²SCAN, a gap as narrow as this crystal's is often half the real one, or less."]}, "run_times": {"this_property": ["The learned potential PET-OMat, relaxations of a supercell with a vacancy (97 atoms, 2 defect positions): 60 s on 16 vCPUs (AMD EPYC).", "Our DFT code, r²SCAN relaxation in a fixed cell, 9 runs (12 k-points): from 1.8 min (97 atoms, 4 steps) to 6.1 min (98 atoms, 9 steps) on 16 vCPUs, summing to 33 min.", "Our DFT code, r²SCAN single point, 17 runs: from 21 s (14 atoms, 168 k-points) to 5.0 min (97 atoms, 12 k-points, spin-polarised) on 16 vCPUs, summing to 47 min.", "Our DFT code, r²SCAN single point (14 atoms, 84 k-points): 38 s on 4 vCPUs (Intel Xeon).", "Together these used 22 vCPU-hours.", "Its runs, timed or not, include those on the perfect crystal, but not any shared ones behind its element's energy."]}}